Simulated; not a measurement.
{"series": "Loss of Br from YBrZ2 as a radical, in the gas", "what_changes": "the ligand Z, which stays", "about": "These values are gathered from the members' own records, and the series may have further members that aren't given here. A pair of members is compared in the methods that have both. The methods disagree on it if two put it in opposite orders, each by more than any stated margin, and it's otherwise too close to tell if one is within that margin. Signs are counted likewise. A percentage is null where the mean size is within the margin. Agreement between methods doesn't show that they're right.", "quantities": [{"quantity": "the reaction's enthalpy at 298 K, in kJ/mol", "methods_and_checks": ["Single points, in Gaussian bases, on PBE0-D3(BJ) structures, with shared vibrational and spin–orbit terms. CCSD(T) is in a triple-zeta basis, with MP2's correction to quadruple zeta. A member may never have been made. The check that follows covers only the members that are marked as within it. On 30 measured transition metals' bond enthalpies (nearly all to F, Cl or methyl, and none of them to Zr or Hf), ωB97M-V is off by a mean of 18 kJ/mol (4.8%), and passes the marks that were set beforehand."], "members": [{"member": "YCp2Br (Z = Cp)", "note": "The DFT code warned of YCp2 in CCSD(T) (large singles), so that method's value is less sure.", "ωB97M-V": 474.4, "PBE0-D3(BJ)": 469.6, "r²SCAN-D4": 473.4, "ωB97M(2)": 472.0, "CCSD(T)": 477.8}, {"member": "YCl2Br (Z = Cl)", "ωB97M-V": 446.3, "PBE0-D3(BJ)": 444.7, "r²SCAN-D4": 452.2, "ωB97M(2)": 444.5, "CCSD(T)": 450.6}, {"member": "YBr3 (Z = Br)", "ωB97M-V": 446.3, "PBE0-D3(BJ)": 445.6, "r²SCAN-D4": 453.2, "ωB97M(2)": 445.0, "CCSD(T)": 450.8}], "agreement": {"margin": 4.0, "all methods": {"on_each_member's_sign": {"agree": 3, "disagree": 0}, "on_each_pair's_order": {"agree": 2, "disagree": 0, "too_close_to_tell": 1}}, "PBE0-D3(BJ) against ωB97M-V": {"on_each_member's_sign": {"agree": 3, "disagree": 0}, "on_each_pair's_order": {"agree": 2, "disagree": 0, "too_close_to_tell": 1}, "mean_difference": -2.37, "mean_absolute_difference_as_percent_of_the_mean_size": 0.5, "mean_absolute_difference_in_changes_between_members_as_percent_of_their_mean_size": 14.6}, "r²SCAN-D4 against ωB97M-V": {"on_each_member's_sign": {"agree": 3, "disagree": 0}, "on_each_pair's_order": {"agree": 2, "disagree": 0, "too_close_to_tell": 1}, "mean_difference": 3.93, "mean_absolute_difference_as_percent_of_the_mean_size": 1.0, "mean_absolute_difference_in_changes_between_members_as_percent_of_their_mean_size": 28.1}, "ωB97M(2) against ωB97M-V": {"on_each_member's_sign": {"agree": 3, "disagree": 0}, "on_each_pair's_order": {"agree": 2, "disagree": 0, "too_close_to_tell": 1}, "mean_difference": -1.83, "mean_absolute_difference_as_percent_of_the_mean_size": 0.4, "mean_absolute_difference_in_changes_between_members_as_percent_of_their_mean_size": 3.9}, "CCSD(T) against ωB97M-V": {"on_each_member's_sign": {"agree": 3, "disagree": 0}, "on_each_pair's_order": {"agree": 2, "disagree": 0, "too_close_to_tell": 1}, "mean_difference": 4.07, "mean_absolute_difference_as_percent_of_the_mean_size": 0.9, "mean_absolute_difference_in_changes_between_members_as_percent_of_their_mean_size": 3.9}}}, {"quantity": "the length of the bond that breaks, in Å", "methods_and_checks": ["Relaxed in PBE0-D3(BJ), in the DFT code. On 33 measured gas-phase bond lengths, PBE0-D3(BJ) is off by a mean of 0.009 Å (0.5%), and passes the marks that were set beforehand."], "members": [{"member": "YCp2Br (Z = Cp)", "PBE0-D3(BJ)": 2.66}, {"member": "YCl2Br (Z = Cl)", "PBE0-D3(BJ)": 2.586}, {"member": "YBr3 (Z = Br)", "PBE0-D3(BJ)": 2.58}]}]}